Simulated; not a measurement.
{"series": "Rh on C's site in different crystals, at a charge of +1, as a scatterer of heat", "what_changes": "the host, in order of its own conductivity", "about": "These values are gathered from the members' own records, and the series may have further members that aren't given here. A pair of members is compared in the methods that have both. The methods disagree on it if two put it in opposite orders, each by more than any stated margin, and it's otherwise too close to tell if one is within that margin. Signs are counted likewise. A percentage is null where the mean size is within the margin. Agreement between methods doesn't show that they're right.", "quantities": [{"quantity": "the thermal resistivity that 1e20 defects per cm³ add at 300 K, in m K/kW", "methods_and_checks": ["Each value is from VASP's force constants in that method, our T-matrix for one defect, and phono3py's Boltzmann equation, with our own sum over the three lowest branches. HSE06 and PBEsol take part of their force constants from r²SCAN, so the three aren't independent. Scattering by free carriers is left out, and for dopants that give them the measured added resistivity is typically four times r²SCAN's. For other impurities r²SCAN's is typically off by a factor of 1.6, either way. Both missed our pass mark of 1.5. Defects nearly always lower the conductivity, so the tally of signs says little here."], "members": [{"member": "4H-SiC", "note": "It's at 2a (0, 0, 0.1874).", "r²SCAN": 5.7, "HSE06": 5.3, "PBEsol": 5.98}, {"member": "3C-SiC", "r²SCAN": 3.35, "HSE06": 3.25, "PBEsol": 3.52}, {"member": "diamond", "r²SCAN": 1.42, "HSE06": 1.32, "PBEsol": 1.41}], "agreement": {"all methods": {"on_each_member's_sign": {"agree": 3, "disagree": 0}, "on_each_pair's_order": {"agree": 3, "disagree": 0}}, "HSE06 against r²SCAN": {"on_each_member's_sign": {"agree": 3, "disagree": 0}, "on_each_pair's_order": {"agree": 3, "disagree": 0}, "mean_difference": -0.2, "mean_absolute_difference_as_percent_of_the_mean_size": 5.7, "mean_absolute_difference_in_changes_between_members_as_percent_of_their_mean_size": 7.0}, "PBEsol against r²SCAN": {"on_each_member's_sign": {"agree": 3, "disagree": 0}, "on_each_pair's_order": {"agree": 3, "disagree": 0}, "mean_difference": 0.147, "mean_absolute_difference_as_percent_of_the_mean_size": 4.4, "mean_absolute_difference_in_changes_between_members_as_percent_of_their_mean_size": 6.8}}}, {"quantity": "the fall in the conductivity, as a mean over directions, at 300 K with 1e20 defects per cm³, in per cent", "methods_and_checks": ["Each value is from VASP's force constants in that method, our T-matrix for one defect, and phono3py's Boltzmann equation, with our own sum over the three lowest branches. HSE06 and PBEsol take part of their force constants from r²SCAN, so the three aren't independent. Scattering by free carriers is left out, and for dopants that give them the measured added resistivity is typically four times r²SCAN's. For other impurities r²SCAN's is typically off by a factor of 1.6, either way. Both missed our pass mark of 1.5. Defects nearly always lower the conductivity, so the tally of signs says little here."], "members": [{"member": "4H-SiC", "note": "It's at 2a (0, 0, 0.1874).", "r²SCAN": 70.2, "HSE06": 70.6, "PBEsol": 71.3}, {"member": "3C-SiC", "r²SCAN": 61.5, "HSE06": 62.7, "PBEsol": 62.0}, {"member": "diamond", "r²SCAN": 76.2, "HSE06": 76.8, "PBEsol": 75.8}], "agreement": {"margin": 1.0, "all methods": {"on_each_member's_sign": {"agree": 3, "disagree": 0}, "on_each_pair's_order": {"agree": 3, "disagree": 0}}, "HSE06 against r²SCAN": {"on_each_member's_sign": {"agree": 3, "disagree": 0}, "on_each_pair's_order": {"agree": 3, "disagree": 0}, "mean_difference": 0.733, "mean_absolute_difference_as_percent_of_the_mean_size": 1.1, "mean_absolute_difference_in_changes_between_members_as_percent_of_their_mean_size": 5.4}, "PBEsol against r²SCAN": {"on_each_member's_sign": {"agree": 3, "disagree": 0}, "on_each_pair's_order": {"agree": 3, "disagree": 0}, "mean_difference": 0.4, "mean_absolute_difference_as_percent_of_the_mean_size": 1.0, "mean_absolute_difference_in_changes_between_members_as_percent_of_their_mean_size": 10.2}}}, {"quantity": "the guest's mean stiffness against being moved alone, as a change in per cent from that of the atom that it replaces", "methods_and_checks": ["Each value is from VASP's force constants in that method, our T-matrix for one defect, and phono3py's Boltzmann equation, with our own sum over the three lowest branches. HSE06 and PBEsol take part of their force constants from r²SCAN, so the three aren't independent. Scattering by free carriers is left out, and for dopants that give them the measured added resistivity is typically four times r²SCAN's. For other impurities r²SCAN's is typically off by a factor of 1.6, either way. Both missed our pass mark of 1.5."], "members": [{"member": "4H-SiC", "note": "It's at 2a (0, 0, 0.1874).", "r²SCAN": -13.0, "HSE06": -18.0, "PBEsol": -15.0}, {"member": "3C-SiC", "r²SCAN": -7.0, "HSE06": -14.0, "PBEsol": -9.0}, {"member": "diamond", "r²SCAN": -2.0, "HSE06": -7.0, "PBEsol": -4.0}], "agreement": {"margin": 2.0, "all methods": {"on_each_member's_sign": {"agree": 2, "disagree": 0, "too_close_to_tell": 1}, "on_each_pair's_order": {"agree": 3, "disagree": 0}}, "HSE06 against r²SCAN": {"on_each_member's_sign": {"agree": 2, "disagree": 0, "too_close_to_tell": 1}, "on_each_pair's_order": {"agree": 3, "disagree": 0}, "mean_difference": -5.67, "mean_absolute_difference_as_percent_of_the_mean_size": 77.3, "mean_absolute_difference_in_changes_between_members_as_percent_of_their_mean_size": 18.2}, "PBEsol against r²SCAN": {"on_each_member's_sign": {"agree": 2, "disagree": 0, "too_close_to_tell": 1}, "on_each_pair's_order": {"agree": 3, "disagree": 0}, "mean_difference": -2.0, "mean_absolute_difference_as_percent_of_the_mean_size": 27.3, "mean_absolute_difference_in_changes_between_members_as_percent_of_their_mean_size": 0.0}}}]}